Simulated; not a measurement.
{"formula": "Ba2Hf3O8", "space_group": "C2/m", "property": "point defect", "of": {"defect": "interstitial O"}, "method": {"name": "HSE06 supercell at one k-point, with the atoms held where r²SCAN left them after a search in PBEsol, and corrected for its size", "program": "VASP 6.6.1, with our DFT code for the band gap and the permittivities, and pydefect 0.10.1 for the correction"}, "notes": ["Charges from 0 to −2 were calculated, in a supercell of 65 atoms whose images lie 10.2 Å apart. There, at one mean-value k-point, away from Γ, VASP relaxed nine defect structures with PBEsol, and then, with r²SCAN, the best at each charge that the defect held. A relaxation stops, often at its first step in the second functional, once it is predicted to gain under 4 meV more in the first or 8 meV in the second, and that gain is counted. One that runs out of steps may have up to 50 meV left. The size correction (after Kumagai and Oba) uses a static permittivity of 11.3 to 19.7 by axis.", "VASP then ran HSE06 on four of the defect's structures and on the perfect cell, with the atoms held. Those are the states that were stable in r²SCAN or might become so, and the hybrid hasn't tested any other charge. The valence-band top is the perfect cell's highest level, moved by r²SCAN's step from its k-point to the true top, and the gap of 5.7 eV is HSE06's by our DFT code. These values leave out spin–orbit coupling, which hardly changes the ground state's gap.", "Each charge's spin was chosen at a k-point that splits degenerate levels, and in PBEsol unless another came close there, so a higher one may be the true one. Only its likeliest places were calculated, so a lower one may have been missed. Only the nearest neighbours are listed, so longer bonds may be left out.", "The remaining notes are on the crystal's structure and ground state.", "The gap in r²SCAN is typically 20 to 30% too narrow, by our tests."], "caution": "Some of these results are doubtful; see the notes after them.", "structure": {"cell": {"a": 12.556, "b": 6.561, "c": 5.521, "beta": 110.33}, "sites": [["Ba", "4i", 0.2811, 0, 0.8343], ["Hf", "2a", 0, 0, 0], ["Hf", "4h", 0, 0.2616, 0.5], ["O", "4i", 0.0907, 0, 0.402], ["O", "4i", 0.3995, 0, 0.5268], ["O", "8j", 0.0947, 0.2153, 0.8855]], "relaxed_in": "r²SCAN", "starting_structure": "a calculated one from the Alexandria database"}, "values": {"host_band_gap_eV": 5.7, "stable_charges": [0, -1, -2], "further_charges_may_be_stable": true, "transition_levels": [{"charges": "0/-1", "above_valence_band_eV": 2.65, "below_conduction_band_eV": 3.06}, {"charges": "-1/-2", "above_valence_band_eV": 3.08, "below_conduction_band_eV": 2.62}]}, "ground_state": {"method": "r²SCAN", "program": "our DFT code", "energy_above_hull_meV_per_atom": 104, "magnetic_order": "none"}, "notes_on_the_results": {"notes": ["As the Fermi level rises through the gap, the defect's charge goes from 0 to −1, then −2. (0/−1) lies 2.65 eV above the valence-band top and 3.06 eV below the conduction-band bottom. (−1/−2) lies 3.08 eV above the valence-band top and 2.62 eV below the conduction-band bottom. No positive state was found to be stable in the gap.", "Counting from the valence-band top, the study from r²SCAN's energies, in the same gap, has (0/−1) at 2.41 eV; (−1/−2) at 3.11 eV.", "At a charge of −2, it has 1 Hf at 1.98 Å and 3 Ba at 2.54 to 2.79 Å, and one O atom has moved 1.0 Å away from it. At a charge of −1, with one unpaired electron and 87% of the atoms' spin on two O, it has 2 Hf at 2.08 to 2.15 Å, 1 O at 2.10 Å and 2 Ba at 2.73 to 2.81 Å, and one O atom has moved 1.2 Å away from it. At a charge of 0, it has 1 O at 1.52 Å, and one O atom has moved 0.9 Å away from it.", "At a charge of 0, HSE06 leaves a force of 1.2 eV/Å, net of any in the perfect cell, on an atom, so that state might gain up to some tenths of an eV by relaxing.", "No run was made at a positive charge, since the search stops where PBEsol shows no level of the defect's own for more holes, so such a state isn't ruled out.", "HSE06 often makes so wide a gap too narrow, by a few tenths of an eV or, in the widest, by over 2 eV, so levels may lie further from one edge or both than is given, and one just inside the true gap may be missed."], "on_the_method": {"known_error": "This sort of defect wasn't checked systematically, but donors' levels deeper than 0.1 eV were 0.3 eV from measured ones on average, and anion vacancies' 0.5 eV."}}, "run_times": {"this_property": ["Our DFT code, r²SCAN single point (13 atoms, 48 k-points): 9 s on 4 vCPUs (Intel Xeon Platinum 8375C).", "Our DFT code, HSE06 single point with band energies (13 atoms, 30 k-points, bands at 5 k-points): 1.7 min on 16 vCPUs (Intel Xeon).", "Our DFT code, r²SCAN single point with band energies (13 atoms, 100 k-points, bands at 4 k-points): 18 s on 4 vCPUs (Intel Xeon).", "Our DFT code, r²SCAN DFPT Γ-point phonons, permittivity and Born charges with their ground state (13 atoms, 48 k-points, further k-points of its own for the field's response): 4 s on one H100 GPU.", "pydefect, finite-size charge corrections, 16 runs: 2 to 4 s each on 4 vCPUs (Intel Xeon), summing to 39 s.", "Its runs, timed or not, include those on the perfect crystal, and the semilocal search for the defect's structures."]}}